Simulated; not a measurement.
{"formula": "Hf3TiC2As2", "space_group": "P3m1", "property": "Bader charges", "method": {"name": "r²SCAN, with Bader's analysis of the density", "program": "our DFT code", "known_error": "In our tests on over 100 crystals, our DFT code's and VASP's mean charges of an element differed by 0.01 e in the median, and by about 0.3 e at most, in perchlorates, where our DFT code's match a calculation with all the electrons."}, "notes": ["Sites are numbered by element in the order of the structure's list, and are given only where an element's atoms differ by 0.05 e or more.", "A Bader charge is not an oxidation state: in a salt it's usually smaller, and in an alloy it also counts how the atoms share the space.", "Our own script averages the atoms' charges, and gives any maximum of the density on a bond between two like atoms of a non-metal or metalloid to those atoms.", "Electrons between the atoms, as in an electride, count as an atom's unless the density has a maximum there.", "The values leave out spin–orbit coupling."], "values": {"mean_charges_e": {"Hf": 1.85, "Ti": 1.62, "C": -2.16, "As": -1.42}, "charges_of_unlike_sites_e": {"C1": -2.22, "C2": -2.11, "As1": -1.38, "As2": -1.46}, "mean_basin_volumes_Å3": {"Hf": 12.4, "Ti": 9.4, "C": 14.9, "As": 22.6}}, "structure": {"cell": {"a": 3.401, "c": 12.158}, "sites": [["Hf", "1a", 0, 0, 0], ["Hf", "1a", 0, 0, 0.3072], ["Hf", "1b", "1/3", "2/3", 0.5118], ["Ti", "1b", "1/3", "2/3", 0.8064], ["C", "1c", "2/3", "1/3", 0.4094], ["C", "1c", "2/3", "1/3", 0.9006], ["As", "1a", 0, 0, 0.6667], ["As", "1b", "1/3", "2/3", 0.1538]], "relaxed_in": "r²SCAN", "starting_structure": "a calculated one from the Open Quantum Materials Database"}, "ground_state": {"method": "r²SCAN", "program": "our DFT code", "energy_above_hull_meV_per_atom": 39, "magnetic_order": "none"}, "run_times": {"this_property": ["Our DFT code, r²SCAN single point with Bader charges (8 atoms, 900 k-points): 41 s on 4 vCPUs (AMD EPYC)."]}}